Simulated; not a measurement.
{"formula": "EuCu3Fe4O12", "space_group": "Im-3", "property": "magnetic ground state among collinear orders", "method": {"name": "r²SCAN+U (U = 2.5 eV on Fe)", "program": "dft", "known_error": "On oxides and halides with a U in our tests, it told rightly whether a magnet has a net moment or is an antiferromagnet in 158 of 184, missed measured ordered moments by 0.3 μB on average, and gave an order to 10 of 11 that really have none. Its competing phases and elements may have used one too. Put on one zero, their energies agreed within 0.13 meV per atom in nine of ten, but about one magnetic run in fifty ended in another state."}, "notes": ["The moments are spins alone, and a site's is that within a sphere whose radius is about 0.4 of its atom's shortest bond.", "The measured crystal that matches it was made under high pressure, and may be only metastable at normal pressure.", "r²SCAN puts Eu's filled 4f levels too high, which narrows the gap of a compound of divalent Eu or closes it, and its volume can be 5% too small. It also binds trivalent Eu too weakly, by about 0.6 eV for each Eu atom beyond its usual error, in our test against measurement. r²SCAN binds monovalent Cu in oxides too weakly against divalent Cu and the metal, by about 0.1 eV for each Cu atom in our test against measurement. So it makes Cu₂O unstable against CuO and Cu, though the real one is stable.", "Beside the open 4f shell of trivalent Ce, Eu or Yb, the gap in r²SCAN+U usually opens at the 4f levels, and was 4 to 8 times too narrow in our tests on five oxides."], "caution": "Some of these results are doubtful; see the notes after them.", "values": {"magnetic_order": "antiferromagnetic", "kind_of_order_is_decided_in_this_method": false, "net_moment_μB_per_formula_unit": 0.0, "site_moments_μB": {"Eu": [6.11, -6.11], "Fe": [3.9, -3.9], "O": 0.0}, "list_of_orders": [{"order": "the ground state's order (spins opposed in all of the Fe–Fe pairs at 3.69 Å and half of the Eu–Fe pairs at 3.20 Å)", "energy_meV_per_magnetic_atom": -149}, {"order": "spins opposed in 2/3 of the Fe–Fe pairs at 3.69 Å and half of the Eu–Fe pairs at 3.20 Å", "energy_meV_per_magnetic_atom": -105}, {"order": "spins opposed in half of the Fe–Fe pairs at 3.69 Å and 3/4 of the Eu–Fe pairs at 3.20 Å", "energy_meV_per_magnetic_atom": -90}, {"order": "Eu opposed to Fe (spins opposed in none of the Fe–Fe pairs at 3.69 Å and all of the Eu–Fe pairs at 3.20 Å)", "energy_meV_per_magnetic_atom": -17.0}, {"order": "parallel spins", "energy_meV_per_magnetic_atom": 0}]}, "structure": {"cell": {"a": 7.387}, "sites": [["Eu", "2a", 0, 0, 0], ["Cu", "6b", 0, 0.5, 0.5], ["Fe", "8c", 0.25, 0.25, 0.25], ["O", "24g", 0, 0.166, 0.3108]], "relaxed_in": "r²SCAN+U (U = 2.5 eV on Fe)", "starting_structure": "a measured one from the Crystallography Open Database"}, "ground_state": {"method": "r²SCAN+U", "program": "dft", "energy_above_hull_meV_per_atom": 7}, "notes_on_the_results": {"notes": ["By their coarse meshes of k-points, the list's energies can be several meV off.", "Its Eu has a moment of about 6 μB, which marks it as trivalent, or nearly so. The real trivalent ion has no moment in its ground state, since its orbital moment, which is left out here, cancels its spin. r²SCAN+U also puts its one empty majority-spin 4f level at or just above the Fermi level, which closes any real gap or makes it far too narrow.", "The magnetic order is undecided, since the states that were compared may fill their orbitals differently. The values are for the one that ends lowest. Fe spins are opposed in all of the Fe–Fe pairs at 3.69 Å and in none at 5.22 Å. Eu spins are opposed in all of the Eu–Eu pairs at 6.40 Å and in none at 7.39 Å. The spins form (111) layers 1.1 Å apart, two up and two down.", "This is the lowest state found from 28 collinear starts. The list's distances and energies, per Eu or Fe atom, are from rougher runs with fewer k-points, on one structure close to the final one. With the two compared states relaxed and with the full k-points, this state lies 146 meV per Eu or Fe atom below parallel spins. The list leaves out further states, from −83 up.", "Parallel spins weren't found with it split alike, so the difference between the two isn't a coupling of spins alone.", "A distortion to a lower symmetry shifts atoms by up to 0.02 Å, which is averaged out in the structure that is given. Before that averaging, Eu has 12 O (3 at 2.58, 3 at 2.59 and 6 at 2.62 Å).", "The electrons with a U may settle in several states, and this is the lowest that a search found in this cell."]}}